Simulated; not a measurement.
{"formula": "Sr2FeO3S", "space_group": "P4/nmm", "property": "band gap", "method": {"name": "HSE06, without phonons or spin–orbit coupling", "program": "dft", "known_error": "In our tests HSE06 and r²SCAN disagreed on which magnets are half-metals, as on Co₂MnSi and Co₂FeSi, and we have no test of one spin's gap against measurement."}, "notes": ["HSE06 exaggerates a metal's splitting of the spins, and can make a half-metal of one that really has no such gap, or no moments.", "The calculation keeps the crystal's symmetry, so it could miss a gap that needs orbitals or charges to order, or atoms to pair.", "The remaining notes are on the crystal's structure and ground state.", "Without a U, r²SCAN can turn an insulating oxide or halide with moments into a metal.", "r²SCAN can give a metal moments that are too large, or that the real one lacks, and can choose the wrong order."], "caution": "The crystal's structure or ground state is in some doubt; see the notes after the results.", "values": {"band_gap_eV": 0.0, "gap_of_one_spin_eV": 1.8}, "structure": {"origin_choice": 2, "cell": {"a": 3.969, "c": 13.521}, "sites": [["Sr", "2c", 0.25, 0.25, 0.0998], ["Sr", "2c", 0.25, 0.25, 0.3601], ["Fe", "2c", 0.25, 0.25, 0.7776], ["O", "2c", 0.25, 0.25, 0.917], ["O", "4f", 0.75, 0.25, 0.2256], ["S", "2c", 0.25, 0.25, 0.5969]], "relaxed_in": "r²SCAN", "starting_structure": "a calculated one from the Alexandria database"}, "ground_state": {"method": "r²SCAN", "program": "dft", "energy_above_hull_meV_per_atom": 155, "band_gap_eV": 0.0, "magnetic_order": "ferromagnetic", "kind_of_order_is_decided_in_this_method": false}, "notes_on_the_results": {"notes": ["It is a half-metal in HSE06: the minority spin has a gap of 1.80 eV, with the Fermi level about 0.6 eV above the gap's lower edge.", "In r²SCAN it isn't a half-metal.", "The remaining notes are on the crystal's structure and ground state.", "The magnetic order is undecided, since the lowest states are too close to rank with confidence."]}, "run_times": {"this_property": ["HSE06 single point with band energies, 2 runs (14 atoms, 98 k-points, bands at 6 k-points, spin-polarised): 70 to 72 s each on 16 vCPUs (AMD EPYC).", "PBEsol+U single point, 2 runs (14 atoms, 16 k-points, spin-polarised): 8 s each on 4 vCPUs (AMD EPYC).", "PBEsol+U search for the lowest filling of the orbitals (14 atoms, 16 k-points, spin-polarised, light settings): 7 s on 4 vCPUs (AMD EPYC).", "Together these used 39 vCPU-minutes."]}}